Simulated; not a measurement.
{"formula": "CrZrTaO6", "space_group": "P4_2nm", "property": "electronic permittivity and Born charges", "method": {"name": "HSE06 perturbation theory, with the ions held, on the structure from r²SCAN+U (U = 1 eV on Cr), in its magnetic order and averaged over that order's domains", "program": "dft", "known_error": "In our tests of HSE06 on 15 magnetic insulators, beside four in which it gave no value or didn't finish, the electronic permittivity was typically 6% from the measured one, and no crystal's mean error was much over 10%, except in two compounds of Eu, whose values were 20 and 51% too high."}, "notes": ["The indices and the reflectance, at normal incidence, hold well below the gap and above the vibrations, and the polarisability is by Clausius and Mossotti's relation. A single permittivity is a mean over directions, and the single index and the reflectance follow from the mean electronic permittivity. The principal indices are listed lowest first, and the birefringence is their spread.", "Tensors have x along a and y in the plane of a and b, and a Born tensor is that of the atom at its site's listed position, with a row for each direction of the field. An element's sites are numbered in the structure's order.", "The structure's stability wasn't tested in HSE06.", "The values leave out spin–orbit coupling.", "The remaining notes are on the crystal's structure and ground state.", "In our tests on oxides, the gap in r²SCAN with a U missed measured ones by 0.5 eV on average, and was about as often too wide as too narrow.", "r²SCAN+U can choose the wrong magnetic order, or give one to a crystal that really has none."], "values": {"electronic_permittivity": 4.76, "refractive_index": 2.18, "principal_refractive_indices": [2.137, 2.137, 2.265], "birefringence": 0.128, "reflectance_below_the_gap": 0.138, "electronic_polarisability_Å3_per_formula_unit": 13.8, "electronic_permittivity_tensor": [[4.57, 0, 0], [0, 4.57, 0], [0, 0, 5.13]], "born_charges_e": [{"site": "Cr", "mean": 3.61, "tensor": [[3.41, -0.53, 0], [-0.53, 3.41, 0], [0, 0, 4.01]]}, {"site": "Zr", "mean": 5.82, "tensor": [[5.5, -0.73, 0], [-0.73, 5.5, 0], [0, 0, 6.46]]}, {"site": "Ta", "mean": 7.03, "tensor": [[6.69, -0.81, 0], [-0.81, 6.69, 0], [0, 0, 7.72]]}, {"site": "O1", "mean": -2.77, "tensor": [[-2.59, -1.36, -0.36], [-1.36, -2.59, -0.36], [-0.27, -0.27, -3.12]]}, {"site": "O2", "mean": -2.7, "tensor": [[-2.38, -1.17, 0.36], [-1.17, -2.38, 0.36], [0.27, 0.27, -3.34]]}, {"site": "O3", "mean": -2.76, "tensor": [[-2.83, -1.62, 0.19], [-1.62, -2.83, 0.19], [0.15, 0.15, -2.63]]}]}, "structure": {"cell": {"a": 4.723, "c": 9.304}, "sites": [["Cr", "2a", 0, 0, 0], ["Zr", "2a", 0, 0, 0.3306], ["Ta", "2a", 0, 0, 0.6658], ["O", "4c", 0.1876, 0.1876, 0.833], ["O", "4c", 0.1988, 0.1988, 0.5095], ["O", "4c", 0.2008, 0.2008, 0.161]], "relaxed_in": "r²SCAN+U (U = 1 eV on Cr)", "starting_structure": "a calculated one from the Alexandria database"}, "ground_state": {"method": "r²SCAN+U", "program": "dft", "energy_above_hull_meV_per_atom": 32, "magnetic_order": "antiferromagnetic"}, "run_times": {"this_property": ["HSE06 single point (36 atoms, 12 k-points, spin-polarised): 48 s on 16 vCPUs (AMD EPYC).", "HSE06 DFPT permittivity and Born charges with their ground state (36 atoms, 12 k-points, further k-points of its own for the field's response, spin-polarised): 6.7 min on 32 vCPUs (AMD EPYC).", "Together these used 3.8 vCPU-hours."]}}